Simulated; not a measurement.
{"formula": "ZrAuGaAl", "space_group": "Pmmm", "property": "Bader charges", "method": {"name": "r²SCAN, with Bader's analysis of the density", "program": "our DFT code", "known_error": "In our tests on over 100 crystals, our DFT code's and VASP's mean charges of an element differed by 0.01 e in the median, and by about 0.3 e at most, in perchlorates, where our DFT code's match a calculation with all the electrons."}, "notes": ["A Bader charge is not an oxidation state: in a salt it's usually smaller, and in an alloy it also counts how the atoms share the space.", "Our own script averages the atoms' charges, and gives any maximum of the density on a bond between two like atoms of a non-metal or metalloid to those atoms.", "Electrons between the atoms, as in an electride, count as an atom's unless the density has a maximum there.", "The values leave out spin–orbit coupling."], "structure": {"cell": {"a": 3.978, "b": 4.084, "c": 4.288}, "sites": [["Zr", "1a", 0, 0, 0], ["Au", "1g", 0, 0.5, 0.5], ["Ga", "1f", 0.5, 0.5, 0], ["Al", "1d", 0.5, 0, 0.5]], "relaxed_in": "r²SCAN", "starting_structure": "a calculated one from the Alexandria database"}, "values": {"mean_charges_e": {"Zr": 1.37, "Au": -1.61, "Ga": -0.42, "Al": 0.66}, "mean_basin_volumes_Å3": {"Zr": 14.5, "Au": 24.7, "Ga": 17.5, "Al": 13.0}}, "ground_state": {"method": "r²SCAN", "program": "our DFT code", "energy_above_hull_meV_per_atom": 46, "magnetic_order": "none"}, "run_times": {"this_property": ["Our DFT code, r²SCAN single point with Bader charges (4 atoms, 2,904 k-points): 32 s on 4 vCPUs (AMD EPYC)."]}}